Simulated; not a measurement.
{"film": "amorphous Ga–Zn oxide (Ga:Zn = 1:1)", "defect": "one F in place of an O", "series": "F atoms in place of O in amorphous Ga–Zn oxide (Ga:Zn = 1:1), from site to site", "method": "Plane-wave PAW DFT in our DFT code, at the one k-point (¼, ¼, ¼) and at the film's own fixed lattice. r²SCAN found the structures, with the middle of a smooth cutoff at 330 eV in the searches and then at 540 eV. HSE06, DD-PBE0 and HISS are single points at those structures, at 510 eV. DD-PBE0 has 1/ε∞ = 0.306 of exact exchange, by the film's calculated ε∞, and HISS is a double range-separated hybrid. An even number of electrons was relaxed without spin, and then tested for a lower magnetic state in r²SCAN, but not in the hybrids. \"HSE06, relaxed\" is no single point, but has each structure converged again in HSE06. At each charge DFT relaxed starting structures about the site. Where a first round of those gave a form of the wanted sort, with an even number of electrons, a learned potential proposed more. The lowest form of that sort was taken, which needn't be the lowest in the cell. Where hops were searched, it then settled, step by step, into any lower minimum that it reaches with its charge kept, either over less than 0.2 eV or, if that minimum is no hop away, by a way no higher than its lowest hop. The film wasn't annealed about it. At +1 it's the ion F⁻ at the chosen O's site, or within 2.5 Å of it. At −1, r²SCAN searched for a form that traps two further electrons on metals, of which one lies within 4.2 Å of that site or of the ion. Where there is none, or the level (+1/−1) lies over the conduction edge, it's a shallow donor as far as this search shows, and any such trap is at most metastable. Its starts had the ion at or beside its site, so that form and level are for an ion that has had no time to diffuse away. Parting into a neutral vacancy and a distant ion is often lower, and is estimated apart, where both were calculated. That adds the vacancy's formation energy to that of the added ion that is its cell's lowest in r²SCAN, with no interaction or barrier. Charge 0 wasn't searched, since all three traps of one electron that we tested gave it to the band in a larger cell. A formation energy has the Fermi level at the same method's conduction edge, counts F from ½F₂ and O from ½O₂ at rest, and has Kumagai and Oba's correction for a charge's images. A level (q/q′) is the Fermi level at which those charges' lowest forms tie. Unless they say otherwise, levels are counted from the same method's conduction edge in the perfect cell, with its atoms at rest, so a positive one is in the band. The valence edge is that cell's highest filled level, and a level under it means that the holes would rather be in the band. Two charges' forms may lie at different places, and what is calculated from both then includes the energy of that move. The edges are from a 2×2×2 mesh through Γ. Electrons that spread over more than a quarter of the atoms are the band's, and give no value. Atoms' charges and spins, lengths and harmonic wavenumbers are r²SCAN's, the last with all but the defect's own atoms held. A free energy adds the ideal gases, those atoms' modes and an O₂'s spin states, less the chosen O's three modes for each O of the film that those atoms include or replace, and no other change in the film's vibrations or edges. To see whether the glass itself had relaxed, each of r²SCAN's forms was undone and relaxed, which can miss a gain. A form one hop away wasn't, and may include one. It's the end of a hop that was recorded, and others may end lower. In, Ga and Zn count as bonded to O, F or N within 2.65, 2.35 and 2.5 Å, and to Cl within 0.35 more. Two anions are bonded within 2.1 Å, or 2.3 with Cl. A metal's count of O leaves out an added O₂. Its bond to O is broken or made if it passes that length by 0.15 Å on both sides. Coordinates are in Å from the middle of the defect's anions, or from the O that has most of a lone hole, as are a form's distances to the chosen site and to other forms. The film's change leaves out any atom that is added or taken out, with its bonds.", "film's_making": "The film is modelled by 8 cubic, periodic and stoichiometric cells of 162 atoms, with no surface and no hydrogen of their own. A learned potential cooled each from a melt, at 10 K/ps from 1,900 to 700 K, at no pressure. r²SCAN relaxed the cells to zero pressure, though a cube keeps a shear stress of about 1 GPa, and aged them: it put a vacancy (neutral, and +2) or a proton at each O, or a hydride beside each metal atom, relaxed, undid that and relaxed again, and kept any form that was over 0.04 eV lower with no O–O or metal–metal bond. A wider search can still find lower ones. A sputtered or ALD film isn't made so, and its structure may differ.", "known_errors": "At 30 sites of ten such defects in three compositions, r²SCAN's search was repeated with up to twice the starts and other random shakes. Of their 55 forms, 51 kept their energy within 0.05 eV. The other four differed by 0.3 to 0.5 eV (20 to 35% of r²SCAN's mean gap), two each way, so a search can miss a lower form. The two that fell were among the five traps beside F or Cl, so the level (+1/−1) may well be too high, there by 0.15 eV. In cells four times as large, relaxed again in r²SCAN at the lower cutoff and with no new search, 55 formation energies moved by 0.13 eV, and 39 levels by 0.12 (root mean squares; both about 9% of that gap). Those of charged added O, of two holes and of two trapped electrons moved by up to 0.5. At the same structures, 16 r²SCAN levels differed in VASP by 0.04 eV, and 47 formation energies by 0.08 (root mean squares; 3 and 6% of that gap). From each method's conduction edge, 27 two-electron levels of added O, and of N, F or Cl in an O's place, lay on average 0.60 eV higher in r²SCAN than in the RPA with G₀W₀'s edge, and 0.42 higher in HSE06 (20 and 14% of G₀W₀'s gap). DD-PBE0's and HISS's differed from the RPA's by 2 and 4% of it (root mean squares).", "lab_check": "No energy or level of this defect in an amorphous film was compared with a measurement, so those and their trends with composition are unchecked. In crystals, the enthalpies of making ZnF₂ and GaF₃ from their metals' oxides and F₂, with O₂ given off, were compared with measured ones, at 298 K and with r²SCAN's harmonic modes. HSE06's were 2.5% off (0.05 eV for each F; a root mean square), within our bar of 0.2 eV, r²SCAN's and DD-PBE0's 3%, and HISS's 6%. In crystalline In₂O₃ and ZnO, r²SCAN's search found no form that traps further electrons. That agrees with measured films of In₂O₃ and (Mg,Zn)O, in which F is a shallow donor, though most of their F gives no carrier. HSE06's gap of amorphous InGaZnO₄ is 21% under measured ones, and DD-PBE0's and HISS's are 8 to 9% over.", "cell": {"atoms": "Ga36 Zn36 O90", "side_Å": 12.7, "film's_density_g/cm³": 5.17}, "site": "cell 5, site 79 (Ga3), an O that was chosen at random, apart from its cell's others", "that_O_in_the_perfect_film": {"its_metals_(and_how_many_O_each_has)": "Ga at 1.88 Å (4 O), Ga at 1.88 Å (4 O), Ga at 1.97 Å (5 O)", "Bader_charge_e": -1.31, "electron's_potential_energy_over_the_mean_at_O_eV": -0.64, "atoms_within_3.5_Å_of_it_xyz": "O 0.00 0.00 0.00; Ga 0.77 -0.95 -1.42; Ga -1.86 0.20 0.14; Ga 0.97 1.70 0.22; O 0.73 2.07 -1.61; O 0.90 1.08 2.45; O -2.27 1.29 -1.30; O 2.54 -0.44 -1.41; Zn -0.82 1.40 -2.55; O 0.01 -0.46 -3.05; O -2.46 0.97 1.68; O 0.55 -2.76 -1.40; O 0.00 3.11 0.97; O -3.08 -1.13 -0.45; O 2.80 1.79 0.59"}, "cell's_gap_eV": {"r²SCAN": 1.92, "HSE06": 3.17, "DD-PBE0": 4.44, "HISS": 4.1, "HSE06, relaxed": 3.19}, "calculated_static_permittivity_in_the_correction": 10.8, "charges": [{"charge": "+1", "starting_structures": "26", "it_is": "a fluoride ion", "its_anions": [{"atom": "F", "its_metals_(and_how_many_O_each_has)": "Ga at 1.94 Å (3 O), Ga at 1.95 Å (3 O)", "Bader_charge_e": -0.79}], "from_the_chosen_site_Å": 0.5, "film's_change": {"furthest_move": "Zn by 0.47 Å", "bonds_made": "1 Zn–O"}, "atoms_within_3.5_Å_xyz": "F 0.00 0.00 0.00; Ga -1.83 0.62 0.23; Ga 1.07 -0.69 -1.47; O -1.95 1.78 -1.15; Ga 1.41 2.52 0.39; O 1.15 1.56 2.26; O 0.24 -0.02 -2.97; O 0.87 -2.48 -1.48; O 1.00 2.48 -1.40; O 2.74 0.02 -1.28; Zn -0.53 1.82 -2.42; O -2.99 -0.71 -0.37; O -2.19 1.41 1.81; O -2.20 -1.36 2.08; Zn 0.61 -0.01 3.42", "its_own_atoms'_wavenumbers_cm⁻¹": [413, 267, 175], "formation_energy_eV": {"r²SCAN": 0.27, "HSE06": 0.54, "DD-PBE0": 1.06, "HISS": 0.93, "HSE06, relaxed": 0.56}, "of_which_the_images'_correction_in_r²SCAN_eV": 0.12, "to_add_for_a_free_energy_eV": {"against": "1 bar of F₂ and 0.2 bar of O₂", "100 °C": -0.08}}, {"charge": "−1", "starting_structures": "43, of which 13 shared their charge with a band, or had no bond to hold it", "it_is": "a fluoride ion, with two electrons trapped near it", "its_anions": [{"atom": "F", "its_metals_(and_how_many_O_each_has)": "Ga at 1.89 Å (3 O), Zn at 2.29 Å (4 O)", "Bader_charge_e": -0.8}], "trapped_electrons": {"of_the_highest_filled_level": "Ga with 3 O has 18% (and gains 0.64 e), Ga with 3 O has 16% (and gains 0.55 e)", "closest_of_those_metals": "Ga–Ga at 2.63 Å, against 3.27 in the perfect film"}, "from_the_chosen_site_Å": 1.52, "film's_change": {"furthest_move": "O by 0.79 Å", "move_over_0.5_Å": "2 O", "bonds_broken": "1 Zn–O", "bonds_made": "2 Zn–O"}, "atoms_within_3.5_Å_xyz": "F 0.00 0.00 0.00; Ga 0.02 1.76 -0.68; Zn 2.03 -0.90 -0.59; Ga -0.90 -1.19 -2.09; O 0.98 -0.65 -2.30; O 1.74 1.95 -0.14; O -0.17 1.17 2.36; Zn 1.64 1.24 1.73; Zn -0.96 -0.58 2.80; O -0.58 1.84 -2.41; Ga -3.00 -0.23 -0.83; O 1.60 -2.70 -0.10; O -1.12 2.94 0.17; O 2.92 -0.23 1.61", "its_own_atoms'_wavenumbers_cm⁻¹": [398, 267, 183], "trapped_electrons'_Kohn–Sham_level_from_the_conduction_edge_eV": {"r²SCAN": -1.28, "HSE06": -2.08, "DD-PBE0": -3.22, "HISS": -2.73, "HSE06, relaxed": -2.09}, "formation_energy_eV": {"r²SCAN": 0.93, "HSE06": 0.68, "DD-PBE0": 0.17, "HISS": 0.42, "HSE06, relaxed": 0.66}, "of_which_the_images'_correction_in_r²SCAN_eV": 0.12, "to_add_for_a_free_energy_eV": {"against": "1 bar of F₂ and 0.2 bar of O₂", "100 °C": -0.08}}], "between_the_charges'_forms_in_r²SCAN_Å": {"+1 and −1": 1.9}, "levels_from_the_conduction_edge_eV": {"(+1/−1)": {"r²SCAN": 0.33, "HSE06": 0.07, "DD-PBE0": -0.45, "HISS": -0.26, "HSE06, relaxed": 0.05}}, "stablest_of_these_charges_at_the_conduction_edge,_before_any_hop": {"r²SCAN": "+1", "HSE06": "+1", "DD-PBE0": "−1", "HISS": "−1", "HSE06, relaxed": "+1"}, "those_methods_agree_on_it": false, "formation_energy_of_this_site's_bare_vacancy,_before_any_settling_elsewhere,_by_charge_eV": {"+2": {"r²SCAN": 4.99, "HSE06": 5.3, "DD-PBE0": 6.41, "HISS": 6.22, "HSE06, relaxed": 5.33}, "0": {"r²SCAN": 4.43, "HSE06": 4.28, "DD-PBE0": 4.41, "HISS": 4.74, "HSE06, relaxed": 4.28}}, "energy_of_filling_it_from_½F₂,_with_electrons_at_the_conduction_edge_eV": {"from charge 0 to +1": {"r²SCAN": -4.16, "HSE06": -3.74, "DD-PBE0": -3.35, "HISS": -3.8, "HSE06, relaxed": -3.72}, "from charge +2 to +1": {"r²SCAN": -4.72, "HSE06": -4.75, "DD-PBE0": -5.35, "HISS": -5.28, "HSE06, relaxed": -4.77}}, "if_it_parts_into_that_vacancy_and_a_distant_ion": {"added_ions_compared_in_this_cell": 2, "formation_energy_of_the_lowest_at_−1_eV": {"r²SCAN": -3.64, "HSE06": -3.72, "DD-PBE0": -4.34, "HISS": -4.38, "HSE06, relaxed": -3.73}, "its_sum_with_the_neutral_vacancy's_eV": {"r²SCAN": 0.8, "HSE06": 0.56, "DD-PBE0": 0.07, "HISS": 0.36, "HSE06, relaxed": 0.54}, "that_sum_over_the_searched_form_at_−1_eV": {"r²SCAN": -0.14, "HSE06": -0.12, "DD-PBE0": -0.1, "HISS": -0.06, "HSE06, relaxed": -0.12}, "level_(+1/−1)_with_that_sum,_from_the_conduction_edge_eV": {"r²SCAN": 0.26, "HSE06": 0.01, "DD-PBE0": -0.5, "HISS": -0.29, "HSE06, relaxed": -0.01}}, "notes": ["In r²SCAN, HSE06 and relaxed HSE06 it's a shallow donor here, unless the ion can leave its site behind, and this form at −1 is at most metastable."], "note_on_the_runs": "A run of rough relaxations has up to four, with the time of all and the steps of the longest.", "run_times": ["rough r²SCAN relaxations of a search, in our DFT code, 24 runs (162 atoms): 54 to 1,741 s each on 4 vCPUs (AMD EPYC, Intel Xeon).", "relaxations with a learned potential, and not DFT (162 atoms): 6 s on one shared H100.", "r²SCAN relaxation and single point, in our DFT code, 5 runs (162 atoms): 134 to 347 s each on 8 vCPUs (AMD EPYC, Intel Xeon).", "single points in HSE06, DD-PBE0, HISS, with the search for lower states, in our DFT code, 3 runs (162 atoms): 40 to 45 s each on one H100.", "HSE06 relaxation and single point, in our DFT code, 3 runs (162 atoms): 20 to 28 s each on one H100.", "r²SCAN force constants by finite differences, in our DFT code, 3 runs (162 atoms): 183 to 408 s each on 8 vCPUs (AMD EPYC, Intel Xeon).", "the molecule F₂ in each method, with its modes, in our DFT code (2 atoms): 326 s on 8 vCPUs (Intel Xeon).", "the molecule O₂ in each method, in our DFT code (2 atoms): 79 s on one H200.", "single points in r²SCAN, HSE06, DD-PBE0, HISS, with the search for lower states, in our DFT code (162 atoms): 117 s on one H100.", "single points in HSE06, with the search for lower states, in our DFT code (162 atoms): 39 s on one H100."]}